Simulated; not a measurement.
{"formula": "RbGaS2", "space_group": "C2/c", "property": "band gap under pressure", "method": {"name": "r²SCAN+rVV10, from cells of slightly less and more volume with the shape and atoms relaxed, at 0 K", "program": "dft", "known_error": "In our tests of r²SCAN on nine mostly stiff crystals without moments, the gap's dE/d ln V was on average 1.0 eV from the measured one and its dE/dP 7 meV per GPa, though a soft crystal's error per GPa can be many times that."}, "notes": ["The remaining notes are on the crystal's structure and ground state.", "The gap in r²SCAN+rVV10 is typically 20 to 30% too narrow, by our tests."], "caution": "The crystal's structure or ground state is in some doubt; see the notes after the results.", "values": {"gap_slope_with_pressure_meV_per_GPa": 119, "gap_slope_with_log_volume_eV": -4.11, "least_direct_gap_slope_with_log_volume_eV": -4.11, "hydrostatic_bulk_modulus_GPa": 34.6}, "structure": {"cell": {"a": 10.458, "b": 10.457, "c": 15.39, "beta": 99.79}, "sites": [["Rb", "8f", 0.0366, 0.1872, 0.394], ["Rb", "8f", 0.2142, 0.4381, 0.106], ["Ga", "8f", 0.1029, 0.1891, 0.6673], ["Ga", "8f", 0.1441, 0.436, 0.833], ["S", "4e", 0, 0.4325, 0.25], ["S", "4e", 0, 0.9425, 0.25], ["S", "8f", 0.0433, 0.3126, 0.9248], ["S", "8f", 0.2072, 0.0628, 0.5785], ["S", "8f", 0.2449, 0.1876, 0.2496]], "relaxed_in": "r²SCAN+rVV10", "starting_structure": "a measured one from the Crystallography Open Database"}, "ground_state": {"method": "r²SCAN+rVV10", "program": "dft", "energy_above_hull_meV_per_atom": 0, "band_gap_eV": 3.18, "magnetic_order": "none"}, "notes_on_the_results": {"notes": ["With 2% less and more volume (steps of 0.02 in ln V), and the shape and atoms relaxed, the pressure changes by +0.73 and −0.66 GPa, which is a bulk modulus of 34.6 GPa. Each 1% of volume changes a by 0.33%, b by 0.33% and c by 0.33%, and the angles too.", "The r²SCAN+rVV10 gap changes by +84 meV when squeezed and by −81 meV when stretched, so dE/d ln V is −4.11 eV and dE/dP is 118.7 meV per GPa.", "The gap stays direct, so the least direct gap has nearly the same slope.", "The remaining notes are on the crystal's structure and ground state.", "Learned potentials relaxed some other structures of this formula and put them higher, and DFT didn't calculate them, so one may still be lower."]}, "run_times": {"this_property": ["r²SCAN+rVV10 relaxation in a fixed cell, 7 runs (32 atoms, 48 k-points): from 20 s (3 steps) to 43 s (4 steps) on 16 vCPUs (AMD EPYC), summing to 4.0 min.", "r²SCAN+rVV10 single point with band energies, 3 runs (32 atoms, 16 k-points, bands at 31 k-points): 17 to 24 s each on 16 vCPUs (AMD EPYC), summing to 62 s.", "Together these used 80 vCPU-minutes."]}}